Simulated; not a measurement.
{"formula": "InSeCl", "space_group": "P2_1/c", "property": "Bader charges", "method": {"name": "r²SCAN+rVV10, with Bader's analysis of the density", "program": "our DFT code", "known_error": "In our tests on over 100 crystals, our DFT code's and VASP's mean charges of an element differed by 0.01 e in the median, and by about 0.3 e at most, in perchlorates, where our DFT code's match a calculation with all the electrons."}, "notes": ["A Bader charge is not an oxidation state: in a salt it's usually smaller, and in an alloy it also counts how the atoms share the space.", "Our own script averages the atoms' charges, and gives any maximum of the density on a bond between two like atoms of a non-metal or metalloid to those atoms.", "The remaining notes are on the crystal's structure and ground state.", "The gap in r²SCAN+rVV10 is typically 20 to 30% too narrow, by our tests."], "caution": "The crystal's structure or ground state is in some doubt; see the notes after the results.", "values": {"mean_charges_e": {"In": 1.36, "Se": -0.69, "Cl": -0.67}, "mean_basin_volumes_Å3": {"In": 16.4, "Se": 33.0, "Cl": 29.9}}, "structure": {"cell": {"a": 6.665, "b": 7.503, "c": 6.893, "beta": 112.88}, "sites": [["In", "4e", -0.0278, 0.1257, 0.2659], ["Se", "4e", 0.2496, 0.6199, 0.9823], ["Cl", "4e", 0.2456, 0.1232, 0.0096]], "relaxed_in": "r²SCAN+rVV10", "starting_structure": "a calculated one, made by putting other elements into a structure from the Materials Project or the Crystallography Open Database and relaxing it with the learned potential PET-OMat"}, "ground_state": {"method": "r²SCAN+rVV10", "program": "our DFT code", "energy_above_hull_meV_per_atom": 0, "magnetic_order": "none"}, "notes_on_the_results": {"notes": ["The remaining notes are on the crystal's structure and ground state.", "The crystal's relaxation moved far from the starting structure."]}, "run_times": {"this_property": ["Our DFT code, r²SCAN+rVV10 single point with Bader charges (12 atoms, 120 k-points): 7 s on 16 vCPUs (AMD EPYC)."]}}